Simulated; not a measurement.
{"formula": "Ba2Zn3InGa4", "space_group": "P-4m2", "property": "plasma frequency and Fermi velocity", "method": {"name": "r²SCAN", "program": "The DFT code and BoltzTraP2 26.3.1", "known_error": "In our tests on 28 metals, its plasma frequencies missed the measured ones by 13% in the median and were mostly too high, most of all in the magnets Fe and FeSn, at 1.7 and 2.6 times the measured."}, "notes": ["BoltzTraP2 interpolated the bands from 594 irreducible k-points. The sums over the Fermi surface are at 300 K, without spin–orbit coupling. The plasma frequency is Drude's, unscreened. All electrons are taken to have one mean free path λ, which isn't calculated. Correlations that make electrons heavier are left out."], "structure": {"cell": {"a": 4.532, "c": 11.124}, "sites": [["Ba", "2g", 0, 0.5, 0.2571], ["Zn", "1a", 0, 0, 0], ["Zn", "2g", 0, 0.5, 0.6228], ["In", "1b", 0.5, 0.5, 0], ["Ga", "1c", 0.5, 0.5, 0.5], ["Ga", "1d", 0, 0, 0.5], ["Ga", "2g", 0, 0.5, 0.8588]], "relaxed_in": "r²SCAN", "starting_structure": "a calculated one from the Alexandria database"}, "values": {"plasma_frequency_eV": 4.88, "rms_fermi_velocity_1e5_m_per_s": 7.37, "resistivity_times_mean_free_path_1e-16_ohm_m2": 16.0, "lowest_plasma_frequency_eV": 3.72, "highest_plasma_frequency_eV": 5.37, "resistivity_times_mean_free_path_along_best_axis_1e-16_ohm_m2": 13.1, "resistivity_times_mean_free_path_along_worst_axis_1e-16_ohm_m2": 28.1}, "ground_state": {"method": "r²SCAN", "program": "dft", "energy_above_hull_meV_per_atom": 40, "magnetic_order": "none"}, "notes_on_the_results": {"notes": ["The plasma frequency is 5.37 eV in the ab plane and 3.72 along c, with a root mean square of 4.88. On their own k-mesh, these sums have 0.38 states per eV and atom at the Fermi level.", "The resistivity times λ is 13.1 × 10⁻¹⁶ Ω m² in the ab plane and 28.1 along c, with a harmonic mean of 16.0."]}, "run_times": {"this_property": ["r²SCAN single point with band energies (10 atoms, 196 k-points, bands at 42 k-points): 22 s on 4 vCPUs (AMD EPYC).", "r²SCAN single point with band energies, 6 runs (10 atoms, 196 k-points): from 12 s (bands at 234 k-points) to 33 s (bands at 320 k-points) on 16 vCPUs (AMD EPYC), summing to 2.3 min.", "BoltzTraP2, band interpolation and Boltzmann transport, 4 runs (10 atoms, 5 bands): from 5 s (42 irreducible k-points) to 8 s (594 irreducible k-points) on 4 vCPUs (Intel Xeon), summing to 25 s.", "Together these used 40 vCPU-minutes."]}}